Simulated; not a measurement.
{"formula": "ZnCo2S4", "space_group": "Fd-3m", "property": "refractive index and optical absorption", "method": {"name": "r²SCAN by independent particles, moved to HSE06's gap, without excitons, local fields, phonons or spin–orbit coupling", "program": "dft"}, "notes": ["The onsets share the error of HSE06's gap. In our tests on eight compounds of Cr, Fe, Co or Ni without moments, HSE06's gap was always wider than the measured one, by 0.5 to 2.3 eV, about as much as it lay above plain r²SCAN's.", "Coordinates of k are in the reciprocal axes of the conventional cell."], "caution": "Some of these results are doubtful; see the notes after them.", "values": {"refractive_index_at_long_wavelengths": 3.08, "electronic_permittivity": 9.46, "refractive_index_at_589_nm": 3.5, "abbe_number": null, "onset_of_direct_absorption_at_1_per_μm_eV": 2.49, "onset_above_band_gap_eV": 0.76, "onset_of_direct_absorption_at_10_per_μm_eV": 2.71, "direct_absorption_at_589_nm_per_μm": 0, "efficiency_of_an_ideal_solar_cell_0.5_μm_thick_by_direct_absorption_percent": 8.0}, "structure": {"origin_choice": 2, "cell": {"a": 9.582}, "sites": [["Zn", "8a", 0.125, 0.125, 0.125], ["Co", "16d", 0.5, 0.5, 0.5], ["S", "32e", 0.2647, 0.2647, 0.2647]], "relaxed_in": "r²SCAN", "starting_structure": "a calculated one from the Materials Project"}, "ground_state": {"method": "r²SCAN", "program": "dft", "energy_above_hull_meV_per_atom": 5, "magnetic_order": "none"}, "notes_on_the_results": {"notes": ["The shift to HSE06's gap, of 1.29 eV, is probably set by d or f levels. It would then be false for the other transitions, and this spectrum far from the real one.", "Every transition is moved up by 1.29 eV, which makes the least direct gap 2.49 eV, as in HSE06. The band gap in HSE06 is 1.73 eV, and without phonons nothing is absorbed between the two.", "The transition across r²SCAN's least direct gap, at a point near k = (1, 0.12, 0.11), is weak: its Kane energy 2|p|²/m is 0.03 eV, as a mean over polarisations. The first transition at that point whose mean Kane energy is 1 eV or more lies 1.34 eV higher.", "Up to 9 eV, the mean ε₂, smoothed, has a peak of 16 at 3.9 eV.", "The index rises by 0.6556 from 656 to 486 nm, for an Abbe number of 3.8, which doesn't count, since the crystal absorbs at or near those wavelengths.", "Sunlight (AM1.5G) offers 21.7 mA/cm² above the band gap of 1.73 eV, of which a film 500 nm thick on a mirror, with no reflection at its front, absorbs 6.2 by direct transitions. With only the radiative loss of a perfect absorber with that gap, a film's efficiency would be 8.0%. With so indirect a gap a real film also absorbs with a phonon's help, as silicon does, and could be far more efficient. That is as uncertain as the absorption near the edge.", "The shift exceeds the gap that it corrects, so the strength of the absorption near the edge is uncertain.", "If this gap lies between the filled and the empty d levels of Co, HSE06 may overstate it, since in pyrite it sets such levels over 1 eV farther apart than GW does (Zhang and Jiang, 2021, Front. Chem. 9, 747972). The onsets would then be too high, and the index too low.", "The remaining notes are on the crystal's structure and ground state.", "At its size, the gap in r²SCAN is typically 20 to 40% too narrow, by our tests, and can be under half the real one."], "on_the_method": {"known_error": "In our test on pyrite, in which so large a shift was set by d levels, this method put the edge of absorption over 1 eV too high."}}, "run_times": {"this_property": ["HSE06 single point with band energies, 2 runs (14 atoms, 4×4×4 k-mesh): 26 s (bands at 1 k-point) and 32 s (bands at 2 k-points) on 16 vCPUs.", "r²SCAN single point with independent-particle optics, 2 runs (14 atoms, 4×4×4 k-mesh): 11 s (1 k-point for the optics, 39 empty bands) and 68 s (66 empty bands) on 4 vCPUs (AMD EPYC).", "Together these used 21 vCPU-minutes."]}}